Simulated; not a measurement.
{"series": "Splitting the dimer of Ga(NEtMe)Z2, in the gas", "what_changes": "the ligand Z", "about": "These values are gathered from the members' own records, and the series may have further members that aren't given here. A pair of members is compared in the methods that have both. The methods disagree on it if two put it in opposite orders, each by more than any stated margin, and it's otherwise too close to tell if one is within that margin. Signs are counted likewise. A percentage is null where the mean size is within the margin. Agreement between methods doesn't show that they're right.", "quantities": [{"quantity": "the reaction's enthalpy at 298 K, in kJ/mol", "methods_and_checks": ["Single points, in Gaussian bases, on PBE0-D3(BJ) structures, with shared vibrational and spin–orbit terms. CCSD(T) is in a triple-zeta basis, with MP2's correction to quadruple zeta. A member may never have been made. The check that follows covers only the members that are marked as within it. On 20 measured enthalpies of splitting dimers (halides of Li, Na, K, Al, Ga, In, Sn and Fe, and Al2Me6), ωB97M-V is off by a mean of 5 kJ/mol (3.1%), and passes the marks that were set beforehand."], "members": [{"member": "GaH2(NEtMe) (Z = H)", "note": "The dimer is bridged by 2 NEtMe.", "ωB97M-V": 191.0, "PBE0-D3(BJ)": 186.1, "r²SCAN-D4": 187.7, "ωB97M(2)": 193.9, "CCSD(T)": 197.4}, {"member": "GaMe2(NEtMe) (Z = Me)", "note": "The dimer is bridged by 2 NEtMe.", "ωB97M-V": 190.8, "PBE0-D3(BJ)": 182.1, "r²SCAN-D4": 183.8, "ωB97M(2)": 192.1, "CCSD(T)": 196.6}, {"member": "GaCl2(NEtMe) (Z = Cl)", "note": "The dimer is bridged by 2 NEtMe.", "ωB97M-V": 244.0, "PBE0-D3(BJ)": 236.2, "r²SCAN-D4": 237.0, "ωB97M(2)": 247.5, "CCSD(T)": 249.6}], "agreement": {"margin": 4.0, "all methods": {"on_each_member's_sign": {"agree": 3, "disagree": 0}, "on_each_pair's_order": {"agree": 2, "disagree": 0, "too_close_to_tell": 1}}, "PBE0-D3(BJ) against ωB97M-V": {"on_each_member's_sign": {"agree": 3, "disagree": 0}, "on_each_pair's_order": {"agree": 2, "disagree": 0, "too_close_to_tell": 1}, "mean_difference": -7.13, "mean_absolute_difference_as_percent_of_the_mean_size": 3.4, "mean_absolute_difference_in_changes_between_members_as_percent_of_their_mean_size": 7.1}, "r²SCAN-D4 against ωB97M-V": {"on_each_member's_sign": {"agree": 3, "disagree": 0}, "on_each_pair's_order": {"agree": 2, "disagree": 0, "too_close_to_tell": 1}, "mean_difference": -5.77, "mean_absolute_difference_as_percent_of_the_mean_size": 2.8, "mean_absolute_difference_in_changes_between_members_as_percent_of_their_mean_size": 7.0}, "ωB97M(2) against ωB97M-V": {"on_each_member's_sign": {"agree": 3, "disagree": 0}, "on_each_pair's_order": {"agree": 2, "disagree": 0, "too_close_to_tell": 1}, "mean_difference": 2.57, "mean_absolute_difference_as_percent_of_the_mean_size": 1.2, "mean_absolute_difference_in_changes_between_members_as_percent_of_their_mean_size": 4.1}, "CCSD(T) against ωB97M-V": {"on_each_member's_sign": {"agree": 3, "disagree": 0}, "on_each_pair's_order": {"agree": 2, "disagree": 0, "too_close_to_tell": 1}, "mean_difference": 5.93, "mean_absolute_difference_as_percent_of_the_mean_size": 2.8, "mean_absolute_difference_in_changes_between_members_as_percent_of_their_mean_size": 1.5}}}]}